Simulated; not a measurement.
{"formula": "MgRhPt6", "space_group": "P4/mmm", "property": "orbital make-up of the electronic states", "method": {"name": "r²SCAN, with Löwdin's projections of the states", "program": "our DFT code", "known_error": "In our tests on 61 crystals, our DFT code and VASP agreed within 0.05 eV on a centre and 1 point on a share nine times in ten, but another choice of orbitals often changes a share by 10 to 60% of itself, and typically moves a centre by 0.1 eV, or by 0.3 for an early metal's d and 0.7 for a metal's p."}, "notes": ["Our DFT code projects the states on free atoms' orbitals, made orthogonal by Löwdin's method, and our own script averages over energy, so counts and shares are approximate.", "A shell's centre is the mean energy of the middle 80% of its filled states, over all its element's atoms, and its marks are the means around their 10% and 90% points. Its count includes its share of the bonds, so a formally empty shell has one too.", "Energies are from the Fermi level, and states are counted down to −12 eV. A shell may have gaps between its marks, so its centre is a mean and needn't be a level. Weight in a distant band can pull a mark far out, and the centre too.", "Densities of states are of both spins, and are converged to about 5%, except beside narrow peaks and in dips. Those at the Fermi level are averaged over about 0.1 eV, so beside a steep edge they take in its tail.", "The rest of the states lies in shells that aren't named, such as most elements' outer s, or in no orbital, as between the atoms. Most metals' empty p shells aren't projected on, so their neighbours' counts and shares take in part of that weight.", "These states are calculated without spin–orbit coupling, which would split Pt 5d.", "The remaining notes are on the crystal's structure and ground state.", "The magnetic orders were compared without spin–orbit coupling, which is strong on Rh, and can change which is lowest.", "r²SCAN can give a metal moments that are too large, or that the real one lacks, and can choose the wrong order."], "values": {"filled_shells": {"Rh 4d": {"electrons_per_atom": 8.2, "centre_eV": -2.68, "lower_mark_eV": -5.8, "upper_mark_eV": -0.4}, "Pt 5d": {"electrons_per_atom": 9.0, "centre_eV": -3.47, "lower_mark_eV": -5.9, "upper_mark_eV": -0.9}}, "states_at_the_fermi_level_per_eV_per_atom": 1.16, "mean_states_per_eV_per_atom_in_ranges_from_the_fermi_level": {"−1.5 to 0 eV": 1.04, "−0.3 to 0 eV": 1.14, "0 to 0.3 eV": 1.02, "0 to 1.5 eV": 0.54}, "shares_at_the_fermi_level_percent": {"Pt 5d": 71, "Rh 4d": 22, "the rest": 8}, "states_at_the_fermi_level_per_eV_per_atom_of_its_element": {"Rh 4d": 1.99, "Pt 5d": 1.09}}, "structure": {"cell": {"a": 5.533, "c": 3.948}, "sites": [["Mg", "1a", 0, 0, 0], ["Rh", "1c", 0.5, 0.5, 0], ["Pt", "2f", 0, 0.5, 0], ["Pt", "4k", 0.2515, 0.2515, 0.5]], "relaxed_in": "r²SCAN", "starting_structure": "a calculated one from the Alexandria database"}, "ground_state": {"method": "r²SCAN", "program": "our DFT code", "energy_above_hull_meV_per_atom": 32, "magnetic_order": "ferromagnetic"}, "notes_on_the_results": {"notes": ["Within 1.5 eV of the Fermi level the density of states, per eV and atom and averaged over about 0.1 eV, is highest (1.17) at the lower end of that range. Within 1.5 eV of the Fermi level it is lowest (0.23) at the upper end of that range."]}, "run_times": {"this_property": ["Our DFT code, r²SCAN single point with density of states (8 atoms, 441 k-points, 2,448-point k-mesh for the density of states, spin-polarised): 32 s on 16 vCPUs (AMD EPYC)."]}}